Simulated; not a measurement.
{"formula": "CdTe", "space_group": "F-43m", "property": "a dopant's or impurity's charge states, levels and formation energy", "of": {"defect": "As on Te's site"}, "series": ["Guests on Te's site in CdTe (F-43m)", "As on Te's site in different crystals"], "results": {"r²SCAN+rVV10": {"method": {"name": "r²SCAN+rVV10 supercell at one k-point, searched from several starting structures in PBEsol, corrected for its size, and set against HSE06's band edges", "program": "VASP 6.6.1 for the supercells and the alignment of the band edges, and our DFT code for the host's permittivities, gap in HSE06 and competing phases, with our own scripts for the search, the relaxations and the size correction", "known_error": "As it's run here, 23 levels of single acceptors were 0.20 eV from measured ones on average, or 48% of their mean depth, and mostly too deep. It gave no value for 1 more, which may be the harder ones. The tests of the method as it's run here weren't blind: the calculation, and our rules for which values count, were refined after results on those cases had been seen, though nothing was fitted to them. With earlier builds and no larger supercell, a blind test missed our pass mark on 15 acceptors, whose depths were 0.20 eV from measured ones on average (75% of the mean depth), and mostly too large. Localised holes have come out as much as 0.8 eV too deep, which for Zn in Ga₂O₃ was 108% of the measured depth. Formation energies were checked only for 8 interstitial 3d metals in Si, and were 0.43 eV (16%) from measured ones on average, and mostly too low.", "formation_energies": "They are VASP's, all raised by 0.03 eV, which is our DFT code's difference from it on single points at a charge of −1, each with its own elements. That is because VASP's PAW files here are lighter."}, "values": {"host_band_gap_in_HSE06_eV": 1.57, "stable_charges": [0, -1], "further_charges_may_be_stable": true, "transition_levels": [{"charges": "0/-1", "above_valence_band_eV": null, "below_conduction_band_eV": null}], "formation_energy_with_fermi_level_at_valence_band_top_eV": {"+1": 1.27, "0": null, "-1": 1.3}, "formation_energy_with_fermi_level_in_mid_gap_eV": 0.52, "growth_for_these_energies": {"favours_the_defect": "most", "chemical_potentials_from_elements_at_0_K_eV": {"As": -0.1, "Te": -0.84}, "in_equilibrium_with": ["solid CdAs from the Materials Project"]}, "unpaired_electrons": {"0": 1, "-1": 0}}, "bader_charges": {"method": "Bader's partition of r²SCAN+rVV10's density in our DFT code, on VASP's structures and spins, in units of e. They are usually much smaller than formal charges.", "by_the_cell's_charge": {"−1": {"guest": -0.75, "atom_that_it_replaces": -0.61, "nearest_neighbours": [{"element": "Cd", "count": 4, "mean_charge": 0.58, "in_the_perfect_crystal": 0.61}]}}}, "second_code": {"method": "Our DFT code repeated the stable states in r²SCAN+rVV10 as single points on VASP's structures and spins, with its own PAW files and its own energies of the elements. It then searched each for a lower electronic state, with the spin free and the atoms held. The structures, the band edges, any change in a larger supercell and any hydrogen-like estimate are taken from the first calculation, so those aren't checked. For a localised carrier only the closed shell at its structure was repeated, since its energy is taken from that.", "formation_energy_from_the_elements_in_mid_gap": {"VASP_eV": 1.23, "dft_eV": 1.26, "difference_as_percent": 2.1}, "search_by_charge": {"−1": "It found no state more than 0.05 eV lower."}}}, "HSE06": {"method": {"name": "HSE06 supercell at one k-point, with the atoms relaxed from where r²SCAN+rVV10 left them after a search in PBEsol, and corrected for its size", "program": "Our DFT code, after the semilocal runs in VASP 6.6.1, with our own scripts for the search, the relaxations and the size correction", "known_error": "As it's run here, 22 levels of single acceptors were 0.12 eV from measured ones on average, or 29% of their mean depth. It gave no value for 2 more, which may be the harder ones. The tests of the method as it's run here weren't blind: the calculation, and our rules for which values count, were refined after results on those cases had been seen, though nothing was fitted to them. It usually binds a localised hole less deeply than the study in r²SCAN does."}, "values": {"host_band_gap_eV": 1.57, "stable_charges": [0, -1], "further_charges_may_be_stable": true, "transition_levels": [{"charges": "0/-1", "above_valence_band_eV": 0.26, "below_conduction_band_eV": 1.32}]}}, "DD-RSH-CAM": {"method": {"name": "DD-RSH-CAM supercell at one k-point, with the atoms relaxed from where r²SCAN+rVV10 left them after a search in PBEsol, and corrected for its size", "program": "Our DFT code, after the semilocal runs in VASP 6.6.1, with our own scripts for the search, the relaxations and the size correction", "known_error": "As it's run here, 20 levels of single acceptors were 0.53 eV from measured ones on average, or 122% of their mean depth, and mostly too deep. We count that as a miss. It gave no value for 4 more, which may be the harder ones. The tests of the method as it's run here weren't blind: the calculation, and our rules for which values count, were refined after results on those cases had been seen, though nothing was fitted to them. Localised holes have come out over 1 eV too deep, which for Li in MgO is over 150% of the measured depth."}, "values": {"host_band_gap_eV": 1.96, "stable_charges": [1, 0, -1], "further_charges_may_be_stable": true, "transition_levels": [{"charges": "+1/0", "above_valence_band_eV": 0.09, "below_conduction_band_eV": 1.87}, {"charges": "0/-1", "above_valence_band_eV": 0.42, "below_conduction_band_eV": 1.54}]}}}, "formation_energy_from_the_elements_in_mid_gap": {"about": "The guest comes from its element at 0 K, and any atom that it replaces returns to its own, so no compound limits their chemical potentials. The Fermi level is in the middle of HSE06's gap, and each method has its own lowest charge there. The elements have r²SCAN's structures and magnetic orders in each method, but for weak moments and moves worth under 0.05 eV, and any change that r²SCAN found in a larger supercell is added in each. Unless it's noted otherwise, the r²SCAN and rev-vdW-DF2 values are VASP's, shifted by our DFT code's difference from it on single points in r²SCAN. The HSE06 value comes from the same code and supercells as its levels, with no dispersion forces. The rev-vdW-DF2 value comes from single points in VASP on r²SCAN's structures and spins, at each charge within 0.5 eV of the lowest in r²SCAN. HSE06's and rev-vdW-DF2's formation energies haven't been checked against measurements.", "r²SCAN+rVV10": {"program": "VASP, shifted towards our DFT code", "charge": -1, "energy_eV": 1.26}, "HSE06": {"program": "our DFT code", "charge": -1, "energy_eV": 1.33, "by_charge_with_fermi_level_at_valence_band_top_eV": {"0": 1.86, "−1": 2.12}}, "rev-vdW-DF2": {"program": "VASP, shifted towards our DFT code", "charge": -1, "energy_eV": 1.07}, "agreement": {"on_the_sign": "they agree", "spread_eV": 0.26, "spread_as_percent_of_the_mean_size": 21}}, "explaining_quantities": {"about": "These are for the first supercell, and the charges that came out stable, except those whose energy is only an estimate. Each functional relaxes from the last one's structure, and stops once it's predicted to gain under 8 meV more (16 in r²SCAN, after its first step), so distances may be a few hundredths of an Å off its own minimum, or still the last one's. One k-point can split bonds that should be equal, by as much as 6% for a soft centre in a narrow gap, and so a splitting of that size doesn't show a real distortion. A guest's move off its site may be false too. Orbitals are Kohn–Sham ones at the supercell's one k-point, which misses the band edges, and count from that functional's own valence-band top with no correction for the cell's charge, so they aren't transition levels. The nearest atoms needn't all be bonded.", "host_band_edges_on_r²SCAN+rVV10's_structure_with_the_mean_potentials_aligned": {"r²SCAN+rVV10": {"valence_band_top_eV": 0.0, "conduction_band_bottom_eV": 1.17}, "HSE06": {"valence_band_top_eV": -0.25, "conduction_band_bottom_eV": 1.32}}, "host_static_permittivity_in_r²SCAN_principal_values": [10.4, 10.4, 10.4], "r²SCAN+rVV10": {"moments_and_shares": "within VASP's atomic spheres", "nearest_atoms_of_the_replaced_atom_Å": {"Cd": [2.81, 2.82, 2.83, 2.83]}, "by_charge": {"0": {"is_settled": false, "nearest_atoms_Å": {"Cd": [2.58, 2.58, 2.69, 2.87]}, "guest_off_its_site_Å": 0.1, "largest_move_of_a_host_atom_Å": 0.2, "percent_of_the_trapped_carrier_on_the_guest": 32}, "-1": {"no_atom_moved_in_this_functional": true, "nearest_atoms_Å": {"Cd": [2.58, 2.58, 2.58, 2.58]}, "guest_off_its_site_Å": 0.02, "largest_move_of_a_host_atom_Å": 0.25, "the_cell's_moment_μB": 0, "highest_filled_orbital": {"eV": 0.07, "percent_on_the_guest": 12}, "lowest_empty_orbital": {"eV": 2.14, "percent_on_the_guest": 2}}}}, "HSE06": {"moments_and_shares": "Hirshfeld's and Voronoi's, in our DFT code", "nearest_atoms_of_the_replaced_atom_Å": {"Cd": [2.81, 2.82, 2.83, 2.83]}, "by_charge": {"0": {"nearest_atoms_Å": {"Cd": [2.61, 2.61, 2.65, 2.71]}, "guest_off_its_site_Å": 0.02, "largest_move_of_a_host_atom_Å": 0.23, "the_cell's_moment_μB": 1, "moment_on_the_guest_μB": 0.32, "highest_filled_orbital": {"eV": -0.08, "percent_on_the_guest": 4}, "lowest_empty_orbital": {"eV": 0.33, "percent_on_the_guest": 27}}, "-1": {"no_atom_moved_in_this_functional": true, "nearest_atoms_Å": {"Cd": [2.58, 2.58, 2.58, 2.58]}, "guest_off_its_site_Å": 0.02, "largest_move_of_a_host_atom_Å": 0.25, "the_cell's_moment_μB": 0, "highest_filled_orbital": {"eV": 0.04, "percent_on_the_guest": 13}, "lowest_empty_orbital": {"eV": 2.59, "percent_on_the_guest": 2}}}}, "DD-RSH-CAM": {"moments_and_shares": "Hirshfeld's and Voronoi's, in our DFT code", "nearest_atoms_of_the_replaced_atom_Å": {"Cd": [2.81, 2.82, 2.83, 2.83]}, "by_charge": {"+1": {"nearest_atoms_Å": {"Cd": [2.65, 2.66, 2.66], "Te": [2.67]}, "guest_off_its_site_Å": 0.9, "largest_move_of_a_host_atom_Å": 1.09, "the_cell's_moment_μB": 0, "highest_filled_orbital": {"eV": -0.12, "percent_on_the_guest": 8}, "lowest_empty_orbital": {"eV": 2.31, "percent_on_the_guest": 17}}, "0": {"nearest_atoms_Å": {"Cd": [2.61, 2.61, 2.69, 2.69]}, "guest_off_its_site_Å": 0.07, "largest_move_of_a_host_atom_Å": 0.21, "the_cell's_moment_μB": 1, "highest_filled_orbital": {"eV": -0.09, "percent_on_the_guest": 4}, "lowest_empty_orbital": {"eV": 0.64, "percent_on_the_guest": 30}}, "-1": {"no_atom_moved_in_this_functional": true, "nearest_atoms_Å": {"Cd": [2.58, 2.58, 2.58, 2.58]}, "guest_off_its_site_Å": 0.02, "largest_move_of_a_host_atom_Å": 0.25, "the_cell's_moment_μB": 0, "highest_filled_orbital": {"eV": 0.05, "percent_on_the_guest": 15}, "lowest_empty_orbital": {"eV": 2.98, "percent_on_the_guest": 2}}}}}, "structure": {"host": {"relaxed_in": "r²SCAN+rVV10", "relaxed_by": "our DFT code", "cell": {"a": 6.517}, "sites": [["Cd", "4a", 0, 0, 0], ["Te", "4c", 0.25, 0.25, 0.25]], "starting_structure": "a measured one from the Crystallography Open Database"}, "defect_in_r²SCAN+rVV10": {"supercell_vectors_Å": [[9.775, 0.0, -9.775], [0.0, 9.775, -9.775], [9.775, 9.775, 0.0]], "the_16_nearest_atoms_from_the_guest_by_charge_Å": {"0, not settled": [["Cd", -1.55, -1.43, -1.48], ["Cd", 1.47, -1.43, 1.56], ["Cd", 1.45, 1.73, -1.47], ["Cd", -1.6, 1.77, 1.6], ["Te", 3.16, 0.12, -3.16], ["Te", 3.2, -3.15, 0.05], ["Te", -0.05, -3.16, -3.21], ["Te", -3.27, -3.16, 0.01], ["Te", -0.01, -3.17, 3.28], ["Te", 3.2, 0.05, 3.26], ["Te", -3.26, 0.05, -3.21], ["Te", -3.24, 0.08, 3.23], ["Te", 3.22, 3.34, 0.02], ["Te", -0.04, 3.35, -3.23], ["Te", -0.01, 3.34, 3.28], ["Te", -3.28, 3.34, 0.0]], "-1": [["Cd", -1.48, -1.49, -1.5], ["Cd", -1.5, 1.49, 1.48], ["Cd", 1.49, -1.5, 1.48], ["Cd", 1.49, 1.5, -1.49], ["Te", -0.03, 3.22, 3.22], ["Te", 3.24, -0.04, 3.23], ["Te", -3.23, 3.23, 0.01], ["Te", 3.24, 3.22, -0.04], ["Te", -3.23, -0.04, -3.24], ["Te", 0.03, 3.23, -3.24], ["Te", -3.24, 0.01, 3.23], ["Te", -3.23, -3.25, -0.03], ["Te", 3.24, 0.01, -3.24], ["Te", 0.02, -3.25, 3.23], ["Te", 3.24, -3.25, 0.01], ["Te", -0.02, -3.25, -3.24]]}}}, "notes": {"on all the methods": ["Charges from +1 to −1 were calculated, in a supercell of 54 atoms whose images lie 13.8 Å apart. There, at one mean-value k-point, away from Γ, VASP relaxed 33 defect structures with PBEsol, and then, with r²SCAN+rVV10, the best at each charge that the defect held. A relaxation stops, often at its first step in the second functional, once it is predicted to gain under 4 meV more in the first or 8 meV in the second (16 after its first step), and that gain is counted. One that runs out of steps may have up to 50 meV left. The size correction (after Kumagai and Oba) uses a static permittivity of 10.4. Of the structures in PBEsol, 20 began from random distortions, at charges of +1, 0 and −1, and twelve of these came to no usable end. Where PBEsol left other forms near the best there, the lowest few were relaxed in r²SCAN+rVV10 too. Last, three in PBEsol began from the best structure of a nearby charge. That stage found no clearly lower state that is counted.", "Only the nearest neighbours are listed, so longer bonds may be left out.", "Every value leaves out spin–orbit coupling, which in r²SCAN+rVV10 narrows the host's gap by 0.26 eV (22%).", "The host was relaxed with its symmetry kept. On a coarser k-mesh that both codes took, VASP's gap with the supercell's PAW files differs from our DFT code's in HSE06 by −0.092 eV (−5.8%), and in DD-RSH-CAM by −0.060 eV (−3.1%). The conduction-band bottom is set by our DFT code's gap, so depths below it from VASP's cells would change by as much against VASP's own.", "DD-RSH-CAM's share of exact exchange comes from the electronic permittivity in r²SCAN, and wasn't made self-consistent. Fitted to the screening in the random-phase approximation on r²SCAN's bands, its inverse range is 1.14 Å⁻¹.", "The search can still miss a lower structure. In 91 settled defects of a random sample, twelve further random starting structures at each charge that they held lowered the least energy at some Fermi level by over 0.1 eV in 11, in r²SCAN's first supercell. The median of those falls was 0.4 eV (17% of the gap), and the largest 1.9 eV. Counting unstable charges too, 27 of 424 states fell by over 0.1 eV. This record's values include no such further random structures.", "These energies are the first supercell's alone, at one k-point. ", "To scale any error here, 0.1 eV is 6.3% of this crystal's gap in HSE06. The tests and other runs of ours that the methods' notes cite mostly used earlier builds of the programs."], "on r²SCAN+rVV10": ["Aligned by the mean electrostatic potential, HSE06's valence-band top lies 0.25 eV below r²SCAN+rVV10's, and its conduction-band bottom 0.15 eV above r²SCAN+rVV10's, whose gap is 1.17 eV with the supercell's settings. Unless it is said below, a deep level stays put while those edges move, so its depth changes by that edge's shift.", "With r²SCAN+rVV10, VASP also ran the states that are stable or nearly so in a larger supercell, of 128 atoms whose images lie 18.4 Å apart, but at a charge of 0, a carrier that was held in the first cell didn't stay localised there by our test, which can be too strict. So they all keep the first cell's energies, of which that state's is less sure than usual. In the larger cell the trapped hole kept 25% of its orbital on its leading atom, against 32% in the first. So it isn't settled that the hole traps itself, and its trapped structure may come from the first cell's small size.", "It isn't known whether the defect can turn positive.", "At a charge of −1, it has 4 Cd at 2.58 Å, where Te had 4 Cd at 2.82 Å. At a charge of 0 the defect has the localised hole. 32% of its orbital is on one As, with 20% in all on two Te and 7% on one Cd, up to 4.6 Å away. The As's 4 bonds to Cd, of 2.58 Å, lengthen by between 0.00 and 0.29 Å.", "At a charge of +1 it or the atoms near it can rearrange, but the best such structure that was found misses being stable by 0.29 eV where it comes nearest: it has 3 Cd at 2.64 Å and 1 Te at 2.72 Å, where Te had 4 Cd at 2.82 Å (of which 1 Cd is now 3.88 Å away), and lies 0.9 Å off the site, and one Te atom has moved 1.0 Å towards the defect's site.", "The following capture's numbers are only for information, and aren't settled, since the energy of one of its two charges isn't. At a charge of 0 the defect can capture an electron from the conduction-band bottom, which frees 1.25 eV. The atoms then move, by 3.7 amu^½ Å in mass-weighted distance, and give 0.43 eV to phonons, so the emission peaks at 0.83 eV. Of that relaxation, 0.08 eV is the correction for the cell's size, mostly for the ions' polarisation beyond it. The motion and its forces are only those within the cell. By the forces that set off that motion, the phonons' mean energy is 17 meV, and so the Huang–Rhys factor is 25. That makes the band 0.20 eV wide at half its height in the cold, and 0.36 eV at 300 K. The two states' parabolas cross 0.40 eV up, which is the classical barrier to capture without light. Any error in HSE06's gap passes into these energies.", "At a charge of 0 the hole was trapped only in the first supercell, so it may be shallow, and that charge's energy and levels aren't settled.", "These numbers aren't settled, and are only for information. With the Fermi level at the valence-band top, the formation energy came out at 0.98 eV at a charge of 0. A localised carrier's energy is from an orbital of the distorted cell without it, and moves with its band edge from r²SCAN to HSE06. Counted from the valence-band top, the runs put the level (0/−1) at 0.32 eV.", "With the Fermi level less than 0.27 eV below the conduction-band bottom its energy is below zero, so it would form until it had pushed the Fermi level back.", "The chemical potentials rest on energies at 0 K in r²SCAN+rVV10, by our DFT code, of the elements, the host and any competing phases, each relaxed within its symmetry and searched for lower magnetic states in small cells. Those phases were picked from lists of known and predicted crystals by earlier calculations and learned potentials' estimates, so one may have been missed. Unmeasured cells that seem to be only the host with a little of the guest weren't counted.", "The formation energy depends only on the difference between the two chemical potentials, and other pairs may give the same."], "on HSE06": ["Our DFT code then relaxed the perfect cell and four of the defect's structures in HSE06, on the same lattice but without dispersion forces. The perfect cell's atoms hardly moved. The valence-band top is the perfect cell's highest level, moved by HSE06's step from its k-point to the true top, and the gap of 1.6 eV is HSE06's by our DFT code.", "At each structure's end our DFT code searched for a lower electronic state, with the net spin free. The atoms were held in that search, so it can miss a state that is lower only once they have moved. For the states that count it found none more than 0.03 eV lower.", "With r²SCAN+rVV10, VASP also ran the states that are stable or nearly so in a larger supercell, of 128 atoms whose images lie 18.4 Å apart, but at a charge of 0, a carrier that was held in the first cell didn't stay localised there by our test, which can be too strict. So they all keep the first cell's energies, of which that state's is less sure than usual.", "No positive state was found to be stable in the gap (but no starting structure put a second hole into the first one's distortion).", "Counting from the valence-band top, the study from r²SCAN+rVV10's energies, in the same gap, has (0/−1) at 0.32 eV. That study's energy at a charge of 0 isn't plain r²SCAN's, whose self-interaction tends to spread a carrier. The trapped hole's energy is taken from its orbital, as calculated in the same structure without that carrier. Not all of that study's levels are settled.", "At a charge of −1, it has 4 Cd at 2.58 Å, where Te had 4 Cd at 2.82 Å. At a charge of 0, with one unpaired electron and 32% of the atoms' spin on one As, it has 4 Cd at 2.61 to 2.71 Å, where Te had 4 Cd at 2.82 Å.", "At a charge of +1 it can rearrange, but the best such structure that was found misses being stable by 0.08 eV where it comes nearest: it has 3 Cd at 2.65 Å and 1 Te at 2.68 Å, where Te had 4 Cd at 2.82 Å (of which 1 Cd is now 3.89 Å away), and lies 0.9 Å off the site, and one Te atom has moved 1.1 Å towards the defect's site.", "The defect's own relaxation in HSE06 gained 0.01 eV at +1, 0.04 eV at 0 and 0.00 eV at −1. With self-interaction taken out, the study in r²SCAN traps a hole 0.32 eV from the valence-band top, at a charge of 0. Methods can differ by half an eV or more on such a carrier, even on one structure.", "Of that relaxation, 0.06 eV is the correction for the cell's size, mostly for the ions' polarisation beyond it. The motion and its forces are only those within the cell. By the forces that set off that motion, the phonons' mean energy is 17 meV, and so the Huang–Rhys factor is 11. That makes the band 0.13 eV wide at half its height in the cold, and 0.24 eV at 300 K. The two states' parabolas cross 1.7 eV up, which is the classical barrier to capture without light. Any error in HSE06's gap passes into these energies. Stiff modes rule the phonons' mean energy, so the Huang–Rhys factor is a lower bound. This hybrid's light, as it's calculated here, wasn't checked against measurement. In r²SCAN+rVV10 a carrier at a charge of 0 didn't stay localised in the larger supercell. The hybrid wasn't run there, so the first cell's small size may be what holds its own, and this capture's numbers are less sure. This capture's relaxation rests on one k-point in the first supercell, and has no usable check on more. "], "on DD-RSH-CAM": ["Our DFT code then relaxed the perfect cell and four of the defect's structures in DD-RSH-CAM, on the same lattice but without dispersion forces. The perfect cell's atoms hardly moved. The valence-band top is the perfect cell's highest level, moved by DD-RSH-CAM's step from its k-point to the true top, and the gap of 2.0 eV is DD-RSH-CAM's by our DFT code. DD-RSH-CAM's share of exact exchange falls from 100% at short range to 13% at long range, which is the inverse of the crystal's electronic permittivity, and is half way between at 0.4 Å.", "At each structure's end our DFT code searched for a lower electronic state, with the net spin free. The atoms were held in that search, so it can miss a state that is lower only once they have moved. For the states that count it found none more than 0.03 eV lower.", "With r²SCAN+rVV10, VASP also ran the states that are stable or nearly so in a larger supercell, of 128 atoms whose images lie 18.4 Å apart, but at a charge of 0, a carrier that was held in the first cell didn't stay localised there by our test, which can be too strict. So they all keep the first cell's energies, of which that state's is less sure than usual.", "Counting from the valence-band top, the study from r²SCAN+rVV10's energies, in HSE06's gap of 1.6 eV, has (0/−1) at 0.32 eV. That puts (0/−1) 1.25 eV below HSE06's conduction-band bottom. That study's energy at a charge of 0 isn't plain r²SCAN's, whose self-interaction tends to spread a carrier. The trapped hole's energy is taken from its orbital, as calculated in the same structure without that carrier. Not all of that study's levels are settled.", "At a charge of −1, it has 4 Cd at 2.58 Å, where Te had 4 Cd at 2.82 Å. At a charge of 0, with one unpaired electron and 36% of the atoms' spin on one As, it has 4 Cd at 2.61 to 2.69 Å, where Te had 4 Cd at 2.82 Å. At a charge of +1, it has 3 Cd at 2.65 Å and 1 Te at 2.67 Å, where Te had 4 Cd at 2.82 Å (of which 1 Cd is now 3.85 Å away), and lies 0.9 Å off the site, and one Te atom has moved 1.1 Å towards the defect's site.", "The defect's own relaxation in DD-RSH-CAM gained 0.01 eV at +1, 0.03 eV at 0 and 0.00 eV at −1. With self-interaction taken out, the study in r²SCAN traps a hole 0.32 eV from the valence-band top, at a charge of 0. Methods can differ by half an eV or more on such a carrier, even on one structure.", "Of that relaxation, 0.07 eV is the correction for the cell's size, mostly for the ions' polarisation beyond it. The motion and its forces are only those within the cell. By the forces that set off that motion, the phonons' mean energy is 18 meV, and so the Huang–Rhys factor is 12. That makes the band 0.14 eV wide at half its height in the cold, and 0.25 eV at 300 K. The two states' parabolas cross 2.1 eV up, which is the classical barrier to capture without light. Any error in DD-RSH-CAM's gap passes into these energies. Stiff modes rule the phonons' mean energy, so the Huang–Rhys factor is a lower bound. This hybrid's light, as it's calculated here, wasn't checked against measurement. In r²SCAN+rVV10 a carrier at a charge of 0 didn't stay localised in the larger supercell. The hybrid wasn't run there, so the first cell's small size may be what holds its own, and this capture's numbers are less sure. This capture's relaxation rests on one k-point in the first supercell, and has no usable check on more. ", "No starting structure put a second hole into the first one's distortion, so a state with two may lie lower than any here, which would deepen its level or add one.", "The level (+1/0) lies so near the valence-band top that the charge +1 may not be stable."]}, "run_times": ["HSE06 single point, with a search for lower states, in our DFT code, 2 runs (54 atoms): 139 to 442 s each on 8 vCPUs (AMD EPYC).", "HSE06 relaxation, with a search for lower states, in our DFT code, 5 runs (54 atoms): 151 to 1,424 s each on 8 vCPUs (AMD EPYC, Intel Xeon).", "HSE06 band edges of the host in our DFT code (2 atoms): 4 s on 16 vCPUs (AMD EPYC).", "DD-RSH-CAM single point, with a search for lower states, in our DFT code, 2 runs (54 atoms): 172 to 529 s each on 8 vCPUs (AMD EPYC).", "DD-RSH-CAM relaxation, with a search for lower states, in our DFT code, 5 runs (54 atoms): 184 to 2,181 s each on 8 vCPUs (AMD EPYC, Intel Xeon).", "DD-RSH-CAM band edges of the host in our DFT code (2 atoms): 7 s on 16 vCPUs (AMD EPYC).", "HSE06 single point of a reference in our DFT code, 2 runs (2 to 3 atoms): 22 to 28 s each on 8 vCPUs (AMD EPYC).", "r²SCAN+rVV10 single point, with a search for lower states, in our DFT code, 3 runs (54 atoms): 55 to 150 s each on 8 vCPUs (AMD EPYC, Intel Xeon).", "r²SCAN+rVV10 single point of a reference in our DFT code, 2 runs (2 to 3 atoms): 8 to 12 s each on 8 vCPUs (AMD EPYC, Intel Xeon)."]}